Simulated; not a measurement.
{"formula": "SrZnPF", "space_group": "P4/nmm", "property": "point defect", "of": {"defect": "Fe on Zn's site"}, "method": {"name": "HSE06 supercell at one k-point, with the atoms held where r²SCAN left them after a search in PBEsol, and corrected for its size", "program": "VASP 6.6.1, with our DFT code for the band gap and the permittivities, and pydefect 0.10.1 for the correction", "known_error": "Twelve levels of V to Ni in five semiconductors, none an oxide or halide, lay 0.2 eV too near the valence band on average and up to 0.75."}, "notes": ["Charges from +2 to −2 were calculated, in a supercell of 64 atoms whose images lie 11.4 Å apart. There, at one mean-value k-point, away from Γ, VASP relaxed 25 defect structures with PBEsol, and then, with r²SCAN, the best at each charge that the defect held. A relaxation stops, often at its first step in the second functional, once it is predicted to gain under 4 meV more in the first or 8 meV in the second, and that gain is counted. One that runs out of steps may have up to 50 meV left. The size correction (after Kumagai and Oba) uses a static permittivity of 12.1 to 16.5 by axis.", "Where Fe has a partly filled d or f shell, its levels are less sure, since its structures and spins come from semilocal functionals, and a hybrid too can misplace such a shell.", "An electron that might trap itself beside it wasn't sought. Only the nearest neighbours are listed, so longer bonds may be left out.", "The remaining notes are on the crystal's structure and ground state.", "The gap in r²SCAN is typically 20 to 30% too narrow, by our tests."], "structure": {"origin_choice": 2, "cell": {"a": 4.013, "c": 9.014}, "sites": [["Sr", "2c", 0.25, 0.25, 0.3412], ["Zn", "2a", 0.75, 0.25, 0], ["P", "2c", 0.25, 0.25, 0.8392], ["F", "2b", 0.75, 0.25, 0.5]], "relaxed_in": "r²SCAN", "starting_structure": "a measured one from the Crystallography Open Database"}, "values": {"host_band_gap_eV": 1.71, "stable_charges": [1, 0, -1], "transition_levels": [{"charges": "+1/0", "above_valence_band_eV": 0.42, "below_conduction_band_eV": 1.29}, {"charges": "0/-1", "above_valence_band_eV": 1.47, "below_conduction_band_eV": 0.24}]}, "ground_state": {"method": "r²SCAN", "program": "our DFT code", "energy_above_hull_meV_per_atom": 0, "magnetic_order": "none"}, "notes_on_the_results": {"notes": ["VASP then ran HSE06 on three of the defect's structures and on the perfect cell, with the atoms held. Those are the states that were stable in r²SCAN or might become so, with any other spin that lay lowest in PBEsol but that neither of the two could hold, and the hybrid hasn't tested any other charge. The valence-band top is the perfect cell's highest level, moved by r²SCAN's step from its k-point to the true top, and the gap of 1.7 eV is HSE06's by our DFT code.", "As the Fermi level rises through the gap, the defect's charge goes from +1 to 0, then −1. (+1/0) lies 0.42 eV above the valence-band top and 1.29 eV below the conduction-band bottom. (0/−1) lies 1.47 eV above the valence-band top and 0.24 eV below the conduction-band bottom.", "Counting from the valence-band top, the study from r²SCAN's energies, in the same gap, has (+1/0) at 0.76 eV; (0/−1) at 1.37 eV.", "At a charge of 0, with four unpaired electrons and 94% of the atoms' spin on one Fe, it has 4 P at 2.44 to 2.48 Å and 4 Zn at 2.83 Å, where Zn had 4 P at 2.48 Å and 4 Zn at 2.84 Å. At a charge of −1, with three unpaired electrons and 96% of the atoms' spin on one Fe, it has 4 P at 2.50 Å and 4 Zn at 2.77 Å, where Zn had 4 P at 2.48 Å and 4 Zn at 2.84 Å. At a charge of +1, with five unpaired electrons and 85% of the atoms' spin on one Fe, it has 4 P at 2.40 Å and 4 Zn at 2.85 Å, where Zn had 4 P at 2.48 Å and 4 Zn at 2.84 Å."]}, "run_times": {"this_property": ["Our DFT code, r²SCAN single point (8 atoms, 64 k-points): 5 s on 4 vCPUs (AMD EPYC).", "Our DFT code, HSE06 single point (8 atoms, 147 k-points): 21 s on 16 vCPUs (AMD EPYC).", "Our DFT code, r²SCAN single point with band energies (8 atoms, 128 k-points, bands at 4 k-points): 7 s on 4 vCPUs (AMD EPYC).", "Our DFT code, r²SCAN DFPT Γ-point phonons, permittivity and Born charges with their ground state (8 atoms, 144 k-points, 1,152-point k-mesh for the density and further k-points of its own for the field's response): 47 s on 16 vCPUs (AMD EPYC).", "pydefect, finite-size charge corrections, 26 runs: 2 to 4 s each on 4 vCPUs, summing to 69 s.", "Its runs, timed or not, include those on the perfect crystal, and the semilocal search for the defect's structures."]}}